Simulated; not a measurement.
{"formula": "Cs", "space_group": "Im-3m", "property": "relaxed structure and ground state", "method": {"name": "PBE+D3", "program": "dft", "in_general": "The crystal is relaxed with density functional theory in a plane-wave PAW code, using PBE+D3, with spin. That is PBE, a GGA functional, with the D3(BJ) correction for dispersion forces. DFT starts from a learned potential's guess (PET-MAD or PET-OMat) where that lies near the starting structure, and from the starting structure too where the guess goes far. A few collinear magnetic orders are tried wherever a moment survives, and the relaxation keeps the starting symmetry unless such an order lowers it. All this is at 0 K, for perfectly ordered crystals, without zero-point energy, spin–orbit coupling or a Hubbard U."}, "values": {"volume_Å3_per_atom": 109.84, "density_g_per_cm3": 2.01, "formation_energy_eV_per_atom": 0.0, "band_gap_eV": 0.0, "magnetic_order": "none"}, "structure": {"cell": {"a": 6.034}, "sites": [["Cs", "2a", 0, 0, 0]], "relaxed_in": "PBE+D3", "starting_structure": "a measured one from the Crystallography Open Database", "before_relaxation": {"space_group": "Im-3m", "cell": {"a": 6.067}, "sites": [["Cs", "2a", 0, 0, 0]]}}, "measured": ["Measured at 78 K: a = 6.067 Å (Barrett, Acta Crystallographica, 1956; COD 9011011). The relaxed volume is 1.6% smaller."], "notes_on_the_results": {"notes": ["Relaxed Cs: space group Im-3m, 1 atom in the primitive cell, 109.84 Å³ per atom, 2.01 g/cm³", "Neighbours: Cs has 8 Cs at 5.23 Å [cube].", "Formation energy: 0.000 eV per atom, from bcc Cs (space group Im-3m).", "Magnetism: no moments survive from a start with parallel spins.", "Band gap (PBE+D3): none, so it is a metal. The density of states at the Fermi level, averaged over about 0.1 eV, is 1.36 per eV per atom."]}, "run_times": {"this_calculation": ["PBE+D3 single point (1 atom, 5×5×5 k-mesh, spin-polarised): 4 s on 4 vCPUs (AMD EPYC).", "PBE+D3 relaxation, 2 runs (1 atom): 6 s (10×10×10 k-mesh, 6 steps) and 17 s (13×13×13 k-mesh, 4 steps) on 4 vCPUs.", "PBE+D3 single point with band energies (1 atom, 8×8×8 k-mesh, bands at 96 k-points): 4 s on 4 vCPUs (AMD EPYC).", "s-dftd3, D3 dispersion energies at several volumes (1 atom): 1 s on 4 vCPUs (AMD EPYC).", "Together these used 2.1 vCPU-minutes."]}}